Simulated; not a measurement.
{"material": "Fm-3m ZrO₂(110), distorted by relaxation, on Im-3m Nb(110)", "what": "A dielectric film's permittivity, and the inverse capacitance of its ideal interface, calculated in r²SCAN+rVV10", "check_against_measurements": "The interface capacitance from this method failed its check against measurements, so it is only an ideal, abrupt interface's and shouldn't be taken for a real device's. On six measured capacitors it did worse than guessing, being about 60 m²/F too low for two of amorphous Al₂O₃, for which sapphire stood in, and from 7 too low to 9 too high for the others. The permittivities were far better than guessing, but also missed the bars that were set beforehand: the static one through a few crystals with soft modes, and the electronic one narrowly.", "cell": {"method": "Both lattices are from r²SCAN+rVV10 in VASP, and the electrode is strained to fit the film. This is the pair's smallest fit, whose faces needn't be those that would grow. The learned potential PET-MAD, with D3's dispersion, relaxed 32 placings and chose the endings and how the two lie. r²SCAN+rVV10 in our DFT code then relaxed the stack to 0.01 eV/Å, within any symmetry that it nearly had, and with the electrode's last 3 Å held where that potential left it. The DFT runs have no spin. It wasn't searched for unstable modes, and nothing tests whether the two would react.", "film": {"bulk_lattice_lengths_A": [5.081, 5.081, 5.081], "atoms": 144, "thickness_between_outer_atoms_A": 22.1, "plane_at_the_interface_before_relaxing": "4 Zr and 8 O"}, "electrode": {"bulk_lattice_lengths_A": [3.294, 3.294, 3.294], "atoms": 45, "thickness_between_outer_atoms_A": 9.1, "plane_at_the_interface_before_relaxing": "9 Nb", "strain_in_the_plane": "+2.8% and +2.8%"}, "shortest_distance_across": "2.11 Å, from the electrode's Nb to the film's O"}, "warnings": ["Some of these results are doubtful; see the notes after them."], "definitions": "The permittivity is along the film's normal. For a film of thickness t, 1/C per area is t/(ε ε₀) plus this one interface's inverse capacitance, and a capacitor's other interface adds its own. t counts from where the film would begin if all its atoms had the density of its middle, and each Å by which that plane is moved into the film adds 11.29/ε m²/F. A negative value only means that the film acts thinner than t. The added oxide thickness is the same quantity in Å of SiO₂. The electrode's imperfect screening is included. A small part of that, the Fermi level's rise within its bands, was worked out from its levels outside the program. Here t counts from 1.25 Å above the electrode's highest atom. Our DFT code's own output counts t from the input's dielectric_boundary, midway between the two sides, and lacks that small part, so it prints another value.", "with_relaxed_ions": {"method": "r²SCAN+rVV10, on 3×3 k-points with 0.15 eV of Gaussian smearing. A charged sheet over the film draws in 3×10¹² electrons per cm², and the values come from a straight line through the potential's change in the film. The ions relax in its field, at 0 K, with the film free along its normal and in shear but clamped in its plane. Constant forces cancel those that the first relaxation left.", "program": "Our DFT code (PAW, 500 eV)", "known_error": "The permittivity was a median of 4% from measurements at room temperature, on 39 crystals, but four of the five measured above 30 came out 18 to 110% too high. The inverse capacitance failed its check, and in trials on about 40 stacks a thicker film, a tighter relaxation or an electrode's finer k-mesh moved it by up to 0.8 m²/F, but for one that then fell into another structure.", "warnings": ["Some of these results are doubtful; see the notes after them."], "why_null": "The film is too thin or uneven for one permittivity, which varies by 7% in its middle.", "errors_from_the_lines_bend_and_any_leak_alone": {"permittivity": 3.0, "inverse_capacitance_m2_per_F": 0.2}, "static_permittivity": null, "inverse_interface_capacitance_m2_per_F": 0.4, "added_oxide_thickness_A": 0.1, "notes_on_the_results": {"warnings": ["The gate stack's results may be inaccurate because the permittivity varies by 7.2% near the middle of the film. Use a thicker film of one material.", "So high a permittivity rests on a soft mode, and is very sensitive to the lattice and the temperature."]}}, "with_frozen_ions": {"method": "r²SCAN+rVV10, on 3×3 k-points with 0.15 eV of Gaussian smearing. A charged sheet over the film draws in 3×10¹² electrons per cm², and the values come from a straight line through the potential's change in the film. The ions are frozen.", "program": "Our DFT code (PAW, 500 eV)", "known_error": "The permittivity was 5% too high on average, against 36 measured crystals. This inverse capacitance wasn't compared with measurements. A k-mesh twice as fine moved it by up to 0.3 m²/F on ten electrodes. VASP repeated it within 0.5 on five of the six stacks that had a value in both codes.", "errors_from_the_lines_bend_and_any_leak_alone": {"permittivity": 0.03, "inverse_capacitance_m2_per_F": 0.2}, "electronic_permittivity": 5.03, "inverse_interface_capacitance_m2_per_F": -2.2, "added_oxide_thickness_A": -0.8}, "bulk_crystal": {"method": "The dielectric response of the film's bulk crystal in r²SCAN+rVV10, along the film's normal, at 0 K and in a fixed cell", "program": "our DFT code", "known_error": "Against measurements, the electronic value was 5% too high on average (41 crystals). The static one was a median of 5% off (43), but up to 60% too high where a mode is soft, and over three times too high in rutile.", "pressure_at_this_lattice_GPa": -0.4, "static_permittivity": 37.8, "electronic_permittivity": 5.33}, "structure": {"about": "As relaxed above. The first 144 atoms are the film's.", "cell_in_the_plane_A": [[7.185, 5.081], [-7.185, 5.081]], "symbols": "Zr O O Zr O O Zr O O Zr O O Zr O O Zr O O Zr O O Zr O O Zr O O Zr O O Zr O O Zr O O Zr O O Zr O O Zr O O Zr O O Zr O O Zr O O Zr O O Zr O O Zr O O Zr O O Zr O O Zr O O Zr O O Zr O O Zr O O Zr O O Zr O O Zr O O Zr O O Zr O O Zr O O Zr O O Zr O O Zr O O Zr O O Zr O O Zr O O Zr O O Zr O O Zr O O Zr O O Zr O O Zr O O Zr O O Zr O O Zr O O Nb Nb Nb Nb Nb Nb Nb Nb Nb Nb Nb Nb Nb Nb Nb Nb Nb Nb Nb Nb Nb Nb Nb Nb Nb Nb Nb Nb Nb Nb Nb Nb Nb Nb Nb Nb Nb Nb Nb Nb Nb Nb Nb Nb Nb", "positions_A": "-2.20 7.39 37.28; 3.25 3.49 37.35; -4.06 6.13 37.70; -4.02 4.81 36.10; -2.47 6.16 35.55; 5.35 3.56 35.65; -2.24 7.70 33.81; 3.09 3.97 34.14; -3.91 6.66 33.39; -3.96 5.21 31.99; -1.97 6.42 31.77; 4.88 3.91 32.18; -2.11 7.67 30.13; 3.46 3.85 29.98; -4.11 6.39 30.30; -3.87 5.13 28.31; -2.24 6.40 28.51; -1.88 8.94 28.14; -2.02 7.70 26.48; 3.18 3.87 26.66; -3.62 6.40 26.32; -3.76 5.17 24.64; -1.79 6.42 24.49; 4.98 3.86 24.83; -1.99 7.67 22.86; 3.59 3.91 22.62; -3.90 6.46 23.04; -3.67 5.06 20.94; -2.07 6.48 21.15; 5.36 3.98 20.82; -1.88 7.78 19.25; 3.33 3.86 19.21; -3.39 6.41 18.87; -3.78 4.96 17.39; -2.07 6.08 16.20; -1.82 8.82 17.44; 1.41 2.34 37.30; -0.29 3.29 38.11; -0.23 1.00 37.31; -0.42 10.19 35.58; -5.53 6.29 35.50; 1.10 3.72 35.79; 1.47 2.61 33.85; -0.26 3.93 33.58; -0.55 1.44 34.11; -0.35 0.04 31.96; 1.18 1.37 32.13; 1.68 3.87 31.87; 1.48 2.63 30.19; -0.46 3.86 30.35; -0.16 1.33 29.94; -0.26 0.09 28.30; 1.69 1.32 28.12; 1.36 3.87 28.52; 1.58 2.57 26.48; -0.02 3.88 26.33; -0.43 1.32 26.64; -0.17 0.06 24.66; 1.45 1.31 24.86; 1.77 3.87 24.46; 1.68 2.68 22.75; -0.33 3.93 22.94; 0.07 1.37 22.65; -7.27 5.12 21.06; -5.21 6.49 20.81; 1.50 3.95 21.11; 1.82 2.42 19.07; 0.27 3.62 18.67; -0.16 1.21 19.34; -0.04 10.07 17.49; -5.56 6.26 17.36; 2.62 3.80 16.10; 1.12 7.35 37.38; -0.62 8.24 38.16; -0.49 6.02 37.18; -0.44 5.16 35.40; 1.46 6.33 35.43; -5.98 3.76 35.93; 1.48 7.72 33.80; -0.16 9.05 33.66; -0.52 6.51 33.88; -0.33 5.19 31.93; 1.29 6.44 32.13; -5.52 3.86 31.84; 1.53 7.69 30.15; -0.46 8.94 30.34; -0.10 6.40 29.96; -0.25 5.15 28.31; 1.74 6.42 28.15; 1.33 8.94 28.48; 1.58 7.66 26.49; -0.05 8.94 26.27; -0.39 6.41 26.68; -0.18 5.11 24.66; 1.43 6.41 24.83; -5.37 3.87 24.47; 1.64 7.71 22.83; -0.38 8.98 23.00; 0.01 6.45 22.65; -0.11 5.25 21.00; 1.75 6.49 20.77; -5.58 4.07 21.42; 1.71 7.42 18.90; 0.14 8.81 19.21; -0.40 6.29 19.11; -0.27 5.05 17.28; 1.70 5.84 17.65; 1.80 8.67 17.13; -1.91 2.47 37.38; -3.81 3.33 37.49; 2.44 5.95 37.78; 3.04 5.03 36.06; 4.77 6.11 35.96; -1.90 3.62 35.69; -2.20 2.66 33.74; -4.07 3.97 34.10; 3.35 6.57 33.58; 3.25 5.19 32.06; 5.26 6.46 31.86; -2.36 3.89 32.11; -2.11 2.58 30.14; -3.75 3.84 29.93; 3.15 6.40 30.36; 3.33 5.10 28.33; -2.26 1.33 28.48; -1.86 3.86 28.16; -2.04 2.62 26.50; -3.99 3.87 26.67; 3.54 6.42 26.28; 3.39 5.17 24.62; 5.36 6.40 24.44; -2.12 3.88 24.87; -1.90 2.57 22.82; -3.42 3.93 22.66; 3.24 6.42 22.93; 3.44 5.19 20.95; -2.05 1.39 21.16; -1.68 3.95 20.65; -1.75 2.55 19.12; -4.03 3.87 19.31; 3.73 6.43 19.06; 3.76 5.16 17.37; -1.64 1.32 17.21; -2.01 3.97 17.69; 2.18 8.07 6.00; -3.40 2.42 8.14; 2.17 8.08 10.40; -3.41 2.44 12.62; 2.03 8.18 15.07; -2.61 4.69 6.00; -1.01 4.12 8.14; -2.61 4.66 10.41; -0.96 4.05 12.62; -2.52 4.46 14.75; -0.21 6.38 6.00; 1.39 5.81 8.14; -0.21 6.38 10.37; 1.35 5.87 12.57; -0.37 6.42 14.68; -1.81 1.86 6.00; -0.21 1.30 8.14; -1.79 1.87 10.40; -0.19 1.28 12.66; -1.77 1.77 15.12; 0.59 3.56 6.00; 2.19 2.99 8.14; 0.59 3.53 10.39; 2.20 2.98 12.67; 0.81 3.54 14.86; 2.98 5.25 6.00; 4.58 4.68 8.14; 2.99 5.26 10.41; 4.57 4.72 12.60; 2.90 5.47 14.67; -1.01 9.20 6.00; 0.59 8.63 8.14; -1.01 9.22 10.40; 0.57 8.68 12.61; -1.13 9.27 14.73; -5.80 5.82 6.00; -4.20 5.25 8.14; -5.79 5.81 10.41; -4.19 5.23 12.64; -5.70 5.82 14.85; -3.40 7.51 6.00; -1.80 6.94 8.14; -3.39 7.49 10.39; -1.84 6.94 12.62; -3.35 7.51 15.07"}, "notes_on_the_results": {"warnings": ["In the film's middle, bonds have changed by 0.13 Å rms and the spacing by +2.2%. So it is no longer quite the named crystal."]}, "run_times": ["structure search with the learned potential PET-MAD and D3 (189 atoms): 415 s on 16 vCPUs (Intel Xeon).", "r²SCAN+rVV10 relaxation of the stack in our DFT code (189 atoms): 1,422 s on 32 vCPUs (AMD EPYC).", "r²SCAN+rVV10 gating of the stack with frozen ions in our DFT code (189 atoms): 598 s on 32 vCPUs (AMD EPYC).", "r²SCAN+rVV10 gating of the stack with relaxed ions in our DFT code (189 atoms): 5,538 s on 60 vCPUs (Intel Xeon).", "r²SCAN+rVV10 dielectric response of the bulk crystal in our DFT code (3 atoms): 14 s on 16 vCPUs (AMD EPYC)."]}